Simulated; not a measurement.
{"formula": "MnPt6Ge", "space_group": "P4/mmm", "property": "altermagnetism and spin splitting", "method": {"name": "r²SCAN", "program": "dft", "known_error": "Its classing of a given order agreed with a second analysis for all 137 antiferromagnets in our tests, so it is as sure as the calculated order and structure."}, "notes": ["In the calculated order, spins are opposed in half of the Mn–Mn pairs at 3.91 Å and in all at 5.54 Å. The real crystal's pattern can be another.", "The values leave out spin–orbit coupling.", "The remaining notes are on the crystal's structure and ground state.", "r²SCAN can give a metal moments that are too large, or that the real one lacks, and can choose the wrong order."], "structure": {"cell": {"a": 3.915, "c": 7.883}, "sites": [["Mn", "1a", 0, 0, 0], ["Pt", "1c", 0.5, 0.5, 0], ["Pt", "1d", 0.5, 0.5, 0.5], ["Pt", "4i", 0, 0.5, 0.2487], ["Ge", "1b", 0, 0, 0.5]], "relaxed_in": "r²SCAN", "starting_structure": "a calculated one from the Alexandria database"}, "values": {"is_altermagnet": false, "largest_spin_moment_within_a_sphere_μB": 4.19}, "ground_state": {"method": "r²SCAN", "program": "dft", "energy_above_hull_meV_per_atom": 52, "magnetic_order": "antiferromagnetic"}, "notes_on_the_results": {"notes": ["It isn't an altermagnet, since a translation takes one spin's atoms to the other's, which makes the two spins' bands the same at every k-point. None of the orders that were searched is one."]}}